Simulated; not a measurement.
{"formula": "Sc5Mg", "space_group": "Cm", "property": "magnetic ground state among collinear orders", "method": {"name": "r²SCAN", "program": "dft", "known_error": "On metals with no moment on V to Ni or in an f shell in our tests, it told rightly whether a magnet has a net moment or is an antiferromagnet in 4 of 7, gave moments to 7 of 18 that have no magnetic order, and made weak magnets' moments several times too large. Its competing phases and elements may have used any of our builds. Put on one zero, their energies agreed within 0.13 meV per atom in nine of ten, but about one magnetic run in fifty ended in another state."}, "notes": ["The moments are spins alone, and a site's is that within a sphere whose radius is about 0.4 of its atom's shortest bond.", "A label such as Sc1 counts that element's sites, in the structure's order.", "r²SCAN can give a metal moments that are too large, or that the real one lacks, and can choose the wrong order."], "caution": "Some of these results are doubtful; see the notes after them.", "structure": {"cell": {"a": 12.002, "b": 3.274, "c": 7.758, "beta": 104.76}, "sites": [["Sc", "2a", 0, 0, 0], ["Sc", "2a", 0.048, 0, 0.6079], ["Sc", "2a", 0.3314, 0, 0.6648], ["Sc", "2a", 0.3833, 0, 0.2751], ["Sc", "2a", 0.6565, 0, 0.3368], ["Mg", "2a", 0.7223, 0, 0.9469]], "relaxed_in": "r²SCAN", "starting_structure": "a calculated one from the Alexandria database"}, "values": {"magnetic_order": "antiferromagnetic", "kind_of_order_is_decided_in_this_method": false, "net_moment_μB_per_formula_unit": 0.0, "site_moments_μB": {"Sc1": [0.39, -0.39], "Sc2": [0.04, -0.04], "Sc3": [0.38, -0.38], "Sc4": [0.12, -0.12], "Sc5": [0.45, -0.45]}, "list_of_orders": [{"order": "parallel spins", "energy_meV_per_magnetic_atom": 0}, {"order": "the ground state's order (spins opposed in none of the Sc1–Sc3 pairs at 3.29 Å and all of the Sc3–Sc5 pairs at 5.26 Å)", "energy_meV_per_magnetic_atom": 2.0}, {"order": "spins opposed in all of the Sc1–Sc3 pairs at 3.29 Å and all of the Sc3–Sc5 pairs at 5.26 Å", "energy_meV_per_magnetic_atom": 8.1}, {"order": "spins opposed in all of the Sc2–Sc5 pairs at 3.22 Å, none of the Sc1–Sc2 pairs at 3.24 Å, all of the Sc3–Sc4 pairs at 3.27 Å, none of the Sc1–Sc3 pairs at 3.29 Å, 1/3 of the Sc1–Sc2 pairs at 4.61 Å and all of the Sc3–Sc5 pairs at 5.26 Å", "energy_meV_per_magnetic_atom": 13.7}]}, "ground_state": {"method": "r²SCAN", "program": "dft", "energy_above_hull_meV_per_atom": 29}, "notes_on_the_results": {"notes": ["By their coarse meshes of k-points, the list's energies can be several meV off.", "The magnetic order is undecided, since the lowest states are too close to rank with confidence. One of them has a net moment of 2.7 μB per formula unit, and the values are for another. Spins are parallel out to 3.29 Å, and opposed in all of the Sc3–Sc5 pairs at 5.17 Å and in all of the Sc1–Sc3 pairs at 5.28 Å.", "This is the lowest state found from 41 collinear starts. The list's distances and energies, per magnetic atom, are from rougher runs with fewer k-points, on the structure relaxed from parallel spins. With the two compared states relaxed and with the full k-points, this state lies 2.0 meV per magnetic atom below parallel spins. The list leaves out further states, from +10.9 up. The atoms that count as magnetic here are 3/5 of the Sc."]}}